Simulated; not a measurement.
{"formula": "CsKSn2Bi2", "space_group": "P3m1", "property": "Mössbauer parameters", "of": {"nucleus": "119Sn"}, "method": {"name": "r²SCAN+rVV10", "program": "dft", "known_error": "In our tests its isomer shifts missed 27 measured ones by 0.12 mm/s on average, and its splittings were typically a quarter off, and too large for tin(II)."}, "notes": ["The parameters are for atoms at rest. Velocities are for the γ ray of 23.87 keV. The splitting has the sign of eQVzz, for the excited level's tabulated quadrupole moment Q of −132 mb (Stone, IAEA, INDC(NDS)-0833, 2021). A site's number counts its element's sites in the structure's order.", "The isomer shift is against CaSnO₃ or SnO₂, from the density at the nucleus by a straight line that is fitted to the measured shifts of 27 sites. How well it ranks similar crystals hasn't been tested.", "Spin–orbit coupling is left out, which can move the gradients at and beside Sn and Bi. In our tests it moved some heavy elements' by next to nothing, and Bi's in Bi₂Se₃ by over half.", "The remaining notes are on the crystal's structure and ground state.", "The ground state's two gaps alone don't show whether spin–orbit coupling has inverted the bands.", "Without spin–orbit coupling, the gap in r²SCAN+rVV10 of a compound of Pb, Bi or Po can be far wider than the real one, as it is in PbTe and Bi₂Te₃."], "structure": {"cell": {"a": 4.535, "c": 13.541}, "sites": [["Cs", "1a", 0, 0, 0], ["K", "1b", "1/3", "2/3", 0.4995], ["Sn", "1c", "2/3", "1/3", 0.3143], ["Sn", "1c", "2/3", "1/3", 0.7878], ["Bi", "1a", 0, 0, 0.6805], ["Bi", "1b", "1/3", "2/3", 0.2071]], "relaxed_in": "r²SCAN+rVV10", "starting_structure": "a calculated one from the Open Quantum Materials Database"}, "values": {"sites": {"Sn1": {"isomer_shift_mm_per_s": 2.47, "quadrupole_splitting_mm_per_s": 1.02, "Vzz_1e21_V_per_m2": -12.3, "asymmetry": 0, "Vzz_axis": "along c"}, "Sn2": {"isomer_shift_mm_per_s": 2.49, "quadrupole_splitting_mm_per_s": 1.07, "Vzz_1e21_V_per_m2": -12.9, "asymmetry": 0, "Vzz_axis": "along c"}}, "mean_isomer_shift_mm_per_s": 2.48}, "ground_state": {"method": "r²SCAN+rVV10", "program": "dft", "energy_above_hull_meV_per_atom": 7, "magnetic_order": "none"}, "notes_on_the_results": {"notes": ["By Löwdin's projections, Sn1's valence shell holds 1.65 s and 2.63 p electrons, of which the p orbital along the axis of Vzz holds 1.06 electrons, and the two across it 0.79 each on average; Sn2's valence shell holds 1.59 s and 2.47 p electrons, of which the p orbital along the axis of Vzz holds 0.97 electrons, and the two across it 0.75 each on average. These counts move charge from anions to cations, so they compare only between sites with like neighbours, and to about 0.03 electron. In our tests such counts followed large changes of a gradient, but not always those of about 10%. In a few test crystals an s electron was worth about +3.6 mm/s of shift, and a p electron −0.4."]}, "run_times": {"this_property": ["r²SCAN+rVV10 single point with electric field gradients (6 atoms, 192 k-points): 27 s on 4 vCPUs (Intel Xeon).", "r²SCAN+rVV10 single point (6 atoms, 192 k-points): 30 s on 4 vCPUs (Intel Xeon).", "Together these used 3.8 vCPU-minutes."]}}